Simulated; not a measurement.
{"formula": "CuGePS", "space_group": "R3m", "property": "Raman spectrum", "method": {"name": "harmonic modes at Γ, from force constants by perturbation theory in r²SCAN", "program": "The DFT code, with our own scripts for the modes and their symmetries", "known_error": "In our tests on 8 metals, half of 23 measured Raman lines were met within 2.1%, but three were 13 to 15% off."}, "notes": ["Only a few kinds of bond are examined in naming a mode's motion, so it may also stretch others.", "The lines' areas aren't calculated.", "The k-points can move a metal's low modes far: in our tests a denser mesh raised one by half in one metal, and made a large imaginary one real in another.", "The remaining notes are on the crystal's structure and ground state.", "r²SCAN puts Cu's and Ag's filled d levels too high, so such a compound's gap is typically 0.6 to 1.1 eV too narrow, and can close."], "caution": "Some of these results are doubtful; see the notes after them.", "values": {"lines_allowed_by_symmetry": 6, "strongest_line_cm-1": null, "strongest_line_percent_of_area": null, "strongest_line_efficiency_1e-9_per_cm_per_sr": null, "total_efficiency_1e-9_per_cm_per_sr": null, "lines": [{"frequency_cm-1": 76, "symmetry": "E", "kinetic_energy_and_motion": "Cu 40%, Ge 35%"}, {"frequency_cm-1": 184, "symmetry": "A1", "kinetic_energy_and_motion": "Cu 65%, Ge 25%"}, {"frequency_cm-1": 254, "symmetry": "E", "kinetic_energy_and_motion": "S 72%, Cu 28%"}, {"frequency_cm-1": 353, "symmetry": "E", "kinetic_energy_and_motion": "P 71%, Ge 29%"}, {"frequency_cm-1": 375, "symmetry": "A1", "kinetic_energy_and_motion": "S 56%, P 38%; stretches Ge–S and Cu–P"}, {"frequency_cm-1": 409, "symmetry": "A1", "kinetic_energy_and_motion": "P 46%, Ge 35%, S 17%"}], "optical_modes_by_where_symmetry_allows_them": {"Raman and infrared": "3A1 + 3E"}}, "structure": {"cell": {"a": 3.747, "c": 18.463}, "sites": [["Cu", "3a", 0, 0, 0], ["Ge", "3a", 0, 0, 0.4928], ["P", "3a", 0, 0, 0.8798], ["S", "3a", 0, 0, 0.3731]], "relaxed_in": "r²SCAN", "starting_structure": "a calculated one, made by putting other elements into a structure from the Materials Project or the Crystallography Open Database and relaxing it with the learned potential PET-OMat"}, "ground_state": {"method": "r²SCAN", "program": "dft", "energy_above_hull_meV_per_atom": 0, "magnetic_order": "none"}, "notes_on_the_results": {"notes": ["In r²SCAN the crystal has no gap, so any laser would be in resonance.", "A separate calculation of its harmonic spectrum, by frozen waves, found no imaginary mode at its own wavevectors."]}, "run_times": {"this_property": ["r²SCAN DFPT Γ-point phonons with their ground state (4 atoms, 2,916 k-points): 5.0 min on 16 vCPUs (AMD EPYC)."]}}